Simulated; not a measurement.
{"subject": "A step of wet etching: the Si–Si bond of SiH₂(SiH₃)–SiH₃, attacked in water by HF₂⁻, with 2 further water molecules", "context": "The cluster is a free molecule that stands for one site of silicon, with no lattice to hold it. The etchant is met in buffered and dilute HF. Clusters and etchants are crossed systematically, so this needn't be a workable etch, and one step's rate isn't a film's etch rate.", "cluster_smiles": "[SiH3][SiH2:1][SiH3:2]", "etchant_smiles": "[F-:3].F", "numbered_atoms": "1 is the centre, 2 leaves it, and 3 or an atom like it attacks. Protons on N, O, S and halogens are free to move, so the names are of the starting forms.", "total_charge": -1, "method": {"search": "A learned potential (OrbMol-v2), with a correction for the solvent that we fitted to DFT, searched at random for the complexes, intermediates and saddles, with protons passing directly or by way of the other molecules. It kept only paths on which the named etchant breaks the named bond, though a water may bind the centre too, and which leave the cluster's other bonds whole. So an attack by another of the molecules, on another bond or on a capping group may be faster. Most of that search ran on a quicker network that we taught to copy the potential, which then refined the lowest. All structures are closed shells, so no path by way of radicals, or of the solid's own electrons and holes, was searched.", "structures_and_vibrations": "B3LYP-D4 in PySCF, in a C-PCM continuum of water with SMD's radii (but at least 2 Å for metals), then converged the lowest candidates, followed each saddle downhill to both its ends by relaxations in short steps, and gave the vibrations, by differences of its forces. Its basis is def2-SVP on H to F, and def2-TZVP on heavier atoms without the main groups' f functions, with diffuse functions on N, chalcogens and halogens. Every structure, vibration and energy here is from DFT or beyond. ", "energies": "Final energies are single points by PySCF, in the def2-TZVPD basis with density fitting, in SMD's continuum of water at 25 °C, with SMD18's radii for Br and I and at least 2 Å for each metal. Elements past Kr have def2's scalar-relativistic core potentials, and there is no other relativity, no spin–orbit coupling and no counterpoise correction. The second continuum is C-PCM, with 1.2 times the van der Waals radii (1.32 Å for H, and at least 2.4 Å for metals) and no surface tensions. The values in a vacuum are on the same structures. There most ions with two or more negative charges don't bind their last electrons, which only the basis holds in. CCSD(T) is a composite estimate of its basis limit in a vacuum, with ωB97M-V's solvation energy added: Hartree–Fock in quadruple zeta, MP2's correlation extrapolated from triple and quadruple zeta (both by PySCF), and Psi4's DLPNO-CCSD(T) less its local MP2 in triple zeta, with its normal cut-offs, but for a tight one on pairs and looser ones on triples. The bases are jun-cc-pV(n+d)Z for H, B to F and Al to Cl, cc-pwCVnZ for the d block, and aug-cc-pwCVnZ less its highest diffuse shell for the heavier p block, with core potentials from Cu on. The d block's outer cores and the heavier p block's d shells are correlated, and other cores are frozen. On 14 small reactions of ours, the local approximation was 0.014 eV (0.6% of their mean size) from canonical CCSD(T) on average, and at most 0.04 eV (3%), and bound every complex a little too weakly.", "charges_and_bond_orders": "Charges, Wiberg's bond orders (both in intrinsic atomic orbitals) and frontier levels are ωB97M-V's in SMD. Atoms are numbered by their lines in that point's own structure, and angles are in degrees.", "free_energies": "A free energy adds to each method's energy the zero-point and thermal terms of a rigid rotor and harmonic oscillator, with Grimme's free-rotor entropy for soft modes, at 1 mol/L. Each state is the lowest arrangement that was found for it, with no symmetry number or entropy of conformers, so values are for one bond. Changes of conformer and of hydrogen bonds, the moves of protons away from an intermediate's centre or within the reactants' and products' complexes, and a metal's uptake of water are all taken to be fast.", "barriers_and_rates": "The barrier is the largest rise in free energy along the path, from the separate reactants, their complex, or any intermediate that is reached before that rise's top. B3LYP-D4, with estimated thermal terms, judges which minima off the path are so reached. But where such a minimum seemed deep enough to raise the barrier, and its way in lay within about 30 kJ/mol of that top, ωB97M-V at 25 °C settles it for all methods. Every method's barrier is along the path that is lowest by ωB97M-V, which needn't be its own lowest. Rates are Eyring's, with no tunnelling or recrossing. The continuum is that of pure water at 25 °C at every temperature, which is a rough stand-in for a hot or concentrated bath, and its own entropy is counted in the energy. Bringing molecules together costs a gas's entropy here, so a barrier from the separate reactants probably grows too fast with temperature, by roughly 15 kJ/mol in 100 K, and these rates give no reliable activation energy."}, "known_errors": "These calculations missed their check against measurements, in every method. On 31 measured rates of molecules in water, ωB97M-V's barriers are 13 kJ/mol (17%) off on average, which is over a hundredfold in rate. It orders 49 of 53 clearly different pairs of molecules' rates rightly, but its differences are about as far off as the measured ones are large. Against 19 etch rates of Si, Ge and their compounds, each taken as one site's barrier, it's 27 kJ/mol (30%) off, and orders only 16 of 21 clear pairs rightly, so it doesn't predict selectivities. Its 22 activation energies are 30 kJ/mol (51%) too low on average. No molecule tested an oxidation, fluoride's attack on Si, or any bond of Si or Ge but Si–O, and nothing tested HfO₂, ZrO₂, a low-k film or any III–V compound but AlN. For Si–Si and Si–H bonds, ωB97M-V's barriers are 4 kJ/mol (5%) off on average against five etch rates of silicon, in baths with no oxidant. In our own tests, three new searches in place of the one, with an earlier and less thorough way of following them up, moved 102 barriers by 4 kJ/mol (6%) on average, 13 of them by over 10, and by at most 26. Converging and vibrating the structures again in a triple-zeta basis on every atom moved 21 smaller cases' barriers by 1.2 kJ/mol (1.4%) on average, and by at most 4. The forces leave out the grid's response. Adding it, on a finer grid, moved 34 structures' free energies by 0.3 kJ/mol on average (0.4% of a typical barrier), and by at most 3.", "separate_reactants": {"about": "The zero of every level is the cluster alone at 1 mol/L, and the etchant together with its waters at 1 mol/L, each in the continuum. The etchant's waters are arranged as in a further search, for forms with fewer hydrogen bonds, whose softer vibrations lower the free energy. ", "cluster": {"centre": "Si2", "centre's_charge": 0.2, "centre's_neighbours": [{"atoms": "Si2–Si3", "group": "SiH₃, which leaves", "length_ang": 2.348, "bond_order": 1.01, "charge": 0.4}, {"atoms": "Si2–Si1", "group": "SiH₃", "length_ang": 2.347, "bond_order": 1.01, "charge": 0.4, "angle_from_the_leaving_atom": 111}, {"atoms": "Si2–H7", "group": "H", "length_ang": 1.489, "bond_order": 0.96, "charge": -0.11, "angle_from_the_leaving_atom": 110}, {"atoms": "Si2–H8", "group": "H", "length_ang": 1.489, "bond_order": 0.96, "charge": -0.11, "angle_from_the_leaving_atom": 110}], "highest_filled_eV": -9.796, "lowest_empty_eV": 1.121}, "etchant_with_its_waters": {"molecules": "HF₂⁻ + 2 H₂O", "highest_filled_eV": -11.267, "imaginary_modes_counted_as_real_per_cm": ["16i", "4i"]}}, "mechanism": "associative: the centre takes a new group, and the bond breaks afterwards", "lowest_path_found": [{"point": "the reactants' complex", "molecules": "Si₃H₈ + HF₂⁻ + 2 H₂O", "free_energy_at_25_C_kJ_per_mol": {"ωB97M-V": 38.7, "PBE0-D3(BJ)": 38.7, "r²SCAN-D4": 34.9, "LC-ωPBE-D3(BJ)": 40.5, "CCSD(T)": 43.1, "ωB97M-V in C-PCM": 43.4}, "energy_without_thermal_terms_by_ωB97M-V_kJ_per_mol": -21.2, "centre": "Si2", "centre's_charge": 0.19, "centre's_neighbours": [{"atoms": "Si2–Si3", "group": "SiH₃, which leaves", "length_ang": 2.347, "bond_order": 1.01, "charge": 0.4}, {"atoms": "Si2–Si1", "group": "SiH₃", "length_ang": 2.347, "bond_order": 1.01, "charge": 0.4, "angle_from_the_leaving_atom": 111}, {"atoms": "Si2–H11", "group": "H", "length_ang": 1.49, "bond_order": 0.96, "charge": -0.11, "angle_from_the_leaving_atom": 109}, {"atoms": "Si2–H12", "group": "H", "length_ang": 1.485, "bond_order": 0.96, "charge": -0.11, "angle_from_the_leaving_atom": 110}]}, {"point": "saddle 1", "what": "Between the two ends of its descents, Si2–F4 forms.", "unstable_mode_per_cm": "94i", "that_mode_mostly_changes": ["Si2–F4"], "free_energy_at_25_C_kJ_per_mol": {"ωB97M-V": 77.7, "PBE0-D3(BJ)": 80.9, "r²SCAN-D4": 76.4, "LC-ωPBE-D3(BJ)": 83.3, "CCSD(T)": 89.6, "ωB97M-V in C-PCM": 76.4}, "energy_without_thermal_terms_by_ωB97M-V_kJ_per_mol": 17.1, "centre": "Si2", "centre's_charge": 0.3, "centre's_neighbours": [{"atoms": "Si2–Si3", "group": "SiH₃, which leaves", "length_ang": 2.34, "bond_order": 1.0, "charge": 0.39}, {"atoms": "Si2–Si1", "group": "SiH₃", "length_ang": 2.339, "bond_order": 1.0, "charge": 0.39, "angle_from_the_leaving_atom": 119}, {"atoms": "Si2–F4", "group": "F", "length_ang": 2.261, "bond_order": 0.13, "charge": -0.73, "hydrogen_bonds_accepted": 1, "angle_from_the_leaving_atom": 85}, {"atoms": "Si2–H11", "group": "H", "length_ang": 1.532, "bond_order": 0.85, "charge": -0.22, "angle_from_the_leaving_atom": 96}, {"atoms": "Si2–H12", "group": "H", "length_ang": 1.484, "bond_order": 0.94, "charge": -0.13, "angle_from_the_leaving_atom": 118}]}, {"point": "intermediate 1", "what": "an adduct", "molecules": "Si₃H₈F⁻ + HF + 2 H₂O", "free_energy_at_25_C_kJ_per_mol": {"ωB97M-V": 71.0, "PBE0-D3(BJ)": 74.5, "r²SCAN-D4": 70.4, "LC-ωPBE-D3(BJ)": 78.7, "CCSD(T)": 82.7, "ωB97M-V in C-PCM": 69.4}, "energy_without_thermal_terms_by_ωB97M-V_kJ_per_mol": 6.5, "centre": "Si2", "centre's_charge": 0.4, "centre's_neighbours": [{"atoms": "Si2–Si3", "group": "SiH₃, which leaves", "length_ang": 2.344, "bond_order": 0.98, "charge": 0.35}, {"atoms": "Si2–Si1", "group": "SiH₃", "length_ang": 2.344, "bond_order": 0.98, "charge": 0.35, "angle_from_the_leaving_atom": 118}, {"atoms": "Si2–F5", "group": "F", "length_ang": 1.949, "bond_order": 0.24, "charge": -0.69, "hydrogen_bonds_accepted": 1, "angle_from_the_leaving_atom": 91}, {"atoms": "Si2–H11", "group": "H", "length_ang": 1.567, "bond_order": 0.78, "charge": -0.28, "angle_from_the_leaving_atom": 90}, {"atoms": "Si2–H12", "group": "H", "length_ang": 1.491, "bond_order": 0.92, "charge": -0.15, "angle_from_the_leaving_atom": 121}], "imaginary_modes_counted_as_real_per_cm": ["54i"]}, {"point": "saddle 2", "what": "Between the two ends of its descents, Si2–Si3 breaks.", "unstable_mode_per_cm": "109i", "that_mode_mostly_changes": ["Si2–Si3"], "free_energy_at_25_C_kJ_per_mol": {"ωB97M-V": 102.2, "PBE0-D3(BJ)": 107.8, "r²SCAN-D4": 103.4, "LC-ωPBE-D3(BJ)": 119.1, "CCSD(T)": 111.5, "ωB97M-V in C-PCM": 102.9}, "energy_without_thermal_terms_by_ωB97M-V_kJ_per_mol": 40.5, "note": "By ωB97M-V, with the thermal terms, it lies under a neighbouring minimum, and so is no barrier from that side.", "centre": "Si2", "centre's_charge": 0.6, "centre's_neighbours": [{"atoms": "Si2–Si3", "group": "SiH₃, which leaves", "length_ang": 2.652, "bond_order": 0.65, "charge": 0.04}, {"atoms": "Si2–Si1", "group": "SiH₃", "length_ang": 2.341, "bond_order": 0.98, "charge": 0.33, "angle_from_the_leaving_atom": 89}, {"atoms": "Si2–F4", "group": "F", "length_ang": 1.783, "bond_order": 0.36, "charge": -0.66, "hydrogen_bonds_accepted": 1, "angle_from_the_leaving_atom": 170}, {"atoms": "Si2–H11", "group": "H", "length_ang": 1.483, "bond_order": 0.9, "charge": -0.17, "angle_from_the_leaving_atom": 93}, {"atoms": "Si2–H12", "group": "H", "length_ang": 1.489, "bond_order": 0.89, "charge": -0.16, "angle_from_the_leaving_atom": 78}]}, {"point": "intermediate 2", "what": "an intermediate with the bond broken and a new group on the centre", "molecules": "Si₂H₅F + SiH₃⁻ + HF + 2 H₂O", "free_energy_at_25_C_kJ_per_mol": {"ωB97M-V": 102.8, "PBE0-D3(BJ)": 110.5, "r²SCAN-D4": 104.2, "LC-ωPBE-D3(BJ)": 122.4, "CCSD(T)": 115.3, "ωB97M-V in C-PCM": 105.3}, "energy_without_thermal_terms_by_ωB97M-V_kJ_per_mol": 40.9, "centre": "Si2", "centre's_charge": 0.76, "centre's_neighbours": [{"atoms": "Si2–Si3", "group": "SiH₃, which leaves", "length_ang": 3.006, "bond_order": 0.31, "charge": -0.07}, {"atoms": "Si2–Si1", "group": "SiH₃", "length_ang": 2.341, "bond_order": 0.98, "charge": 0.34, "angle_from_the_leaving_atom": 83}, {"atoms": "Si2–F4", "group": "F", "length_ang": 1.701, "bond_order": 0.48, "charge": -0.62, "hydrogen_bonds_accepted": 1, "angle_from_the_leaving_atom": 168}, {"atoms": "Si2–H11", "group": "H", "length_ang": 1.475, "bond_order": 0.92, "charge": -0.16, "angle_from_the_leaving_atom": 87}, {"atoms": "Si2–H12", "group": "H", "length_ang": 1.481, "bond_order": 0.9, "charge": -0.15, "angle_from_the_leaving_atom": 68}]}, {"point": "saddle 3", "what": "Between the two ends of its descents, Si2–O7 forms, H16 moves from F5 to O6 and H17 moves from O6 to Si3.", "unstable_mode_per_cm": "569i", "that_mode_mostly_changes": ["Si3–H17", "F5–H16", "O6–H16", "O6–H17"], "free_energy_at_25_C_kJ_per_mol": {"ωB97M-V": 105.5, "PBE0-D3(BJ)": 115.6, "r²SCAN-D4": 104.2, "LC-ωPBE-D3(BJ)": 126.2, "CCSD(T)": 124.3, "ωB97M-V in C-PCM": 103.0}, "energy_without_thermal_terms_by_ωB97M-V_kJ_per_mol": 54.5, "centre": "Si2", "centre's_charge": 0.89, "centre's_neighbours": [{"atoms": "Si2–Si3", "group": "SiH₃, which leaves", "length_ang": 4.023, "bond_order": 0, "charge": -0.16}, {"atoms": "Si2–Si1", "group": "SiH₃", "length_ang": 2.342, "bond_order": 0.98, "charge": 0.36, "angle_from_the_leaving_atom": 77}, {"atoms": "Si2–F4", "group": "F", "length_ang": 1.67, "bond_order": 0.54, "charge": -0.63, "hydrogen_bonds_accepted": 0, "angle_from_the_leaving_atom": 82}, {"atoms": "Si2–O7", "group": "OH₂", "length_ang": 2.514, "bond_order": 0.15, "charge": -0.77, "hydrogen_bonds_accepted": 0, "angle_from_the_leaving_atom": 100}, {"atoms": "Si2–H11", "group": "H", "length_ang": 1.477, "bond_order": 0.92, "charge": -0.17, "angle_from_the_leaving_atom": 52}, {"atoms": "Si2–H12", "group": "H", "length_ang": 1.48, "bond_order": 0.92, "charge": -0.16, "angle_from_the_leaving_atom": 165}], "other_changing_bonds": [{"atoms": "Si3–H17", "length_ang": 2.013, "bond_order": 0.38}, {"atoms": "F5–H16", "length_ang": 1.157, "bond_order": 0.39}, {"atoms": "O6–H16", "length_ang": 1.193, "bond_order": 0.44}, {"atoms": "O6–H17", "length_ang": 1.113, "bond_order": 0.53}]}, {"point": "the products' complex", "molecules": "Si₂H₅F₂⁻ + SiH₄ + 2 H₂O", "free_energy_at_25_C_kJ_per_mol": {"ωB97M-V": -64.4, "PBE0-D3(BJ)": -31.7, "r²SCAN-D4": -47.1, "LC-ωPBE-D3(BJ)": -44.6, "CCSD(T)": -52.4, "ωB97M-V in C-PCM": -58.3}, "energy_without_thermal_terms_by_ωB97M-V_kJ_per_mol": -117.8, "centre": "Si2", "centre's_charge": 0.95, "centre's_neighbours": [{"atoms": "Si2–Si3", "group": "SiH₄, which leaves", "length_ang": 4.054, "bond_order": 0, "charge": 0.58}, {"atoms": "Si2–Si1", "group": "SiH₃", "length_ang": 2.353, "bond_order": 0.95, "charge": 0.3}, {"atoms": "Si2–F4", "group": "F", "length_ang": 1.744, "bond_order": 0.45, "charge": -0.68, "hydrogen_bonds_accepted": 0}, {"atoms": "Si2–F5", "group": "F", "length_ang": 1.894, "bond_order": 0.33, "charge": -0.63, "hydrogen_bonds_accepted": 2}, {"atoms": "Si2–H11", "group": "H", "length_ang": 1.486, "bond_order": 0.91, "charge": -0.19}, {"atoms": "Si2–H12", "group": "H", "length_ang": 1.486, "bond_order": 0.9, "charge": -0.2}]}], "barrier": {"at_25_C_kJ_per_mol": {"ωB97M-V": 105.5, "PBE0-D3(BJ)": 115.6, "r²SCAN-D4": 104.2, "LC-ωPBE-D3(BJ)": 126.2, "CCSD(T)": 124.3, "ωB97M-V in C-PCM": 105.3}, "range_over_the_methods_kJ_per_mol": 22.0, "that_range_as_percent_of_ωB97M-V's_barrier": 21, "by_ωB97M-V_it_runs": "from the separate reactants to saddle 3", "its_parts_by_ωB97M-V_kJ_per_mol": {"energy_in_a_vacuum": 7.0, "the_continuum": 47.5, "zero_point_energy": -5.6, "thermal_enthalpy": -2.3, "minus_T_times_entropy": 58.8}, "the_same_rise_by_the_structures'_B3LYP-D4_kJ_per_mol": 126.7}, "rates": [{"celsius": 25, "barrier_by_ωB97M-V_kJ_per_mol": 105.5, "log10_of_the_rate_per_second_with_1_mol_per_L_of_etchant": {"ωB97M-V": -5.7, "PBE0-D3(BJ)": -7.5, "r²SCAN-D4": -5.5, "LC-ωPBE-D3(BJ)": -9.3, "CCSD(T)": -9.0, "ωB97M-V in C-PCM": -5.6}, "log10_of_the_dilute_rate_constant_from_the_separate_reactants_by_ωB97M-V_L_per_mol_s": -5.7}, {"celsius": 80, "barrier_by_ωB97M-V_kJ_per_mol": 116.3, "log10_of_the_rate_per_second_with_1_mol_per_L_of_etchant": {"ωB97M-V": -4.3, "PBE0-D3(BJ)": -5.8, "r²SCAN-D4": -4.1, "LC-ωPBE-D3(BJ)": -7.4, "CCSD(T)": -7.1, "ωB97M-V in C-PCM": -4.1}}], "another_path": {"mechanism": "associative: the centre takes a new group, and the bond breaks afterwards", "points": ["the reactants' complex", "saddle 1", "intermediate 1", {"point": "saddle 4", "what": "Between the two ends of its descents, Si2–Si3 breaks, H16 moves from F5 to O7 and H20 moves from O7 to Si3.", "unstable_mode_per_cm": "1092i", "that_mode_mostly_changes": ["O7–H20", "Si3–H20", "F5–H16"], "free_energy_at_25_C_kJ_per_mol": {"ωB97M-V": 114.5, "PBE0-D3(BJ)": 121.0, "r²SCAN-D4": 107.2, "LC-ωPBE-D3(BJ)": 130.1, "CCSD(T)": 131.9, "ωB97M-V in C-PCM": 116.2}, "energy_without_thermal_terms_by_ωB97M-V_kJ_per_mol": 66.9, "centre": "Si2", "centre's_charge": 0.87, "centre's_neighbours": [{"atoms": "Si2–Si3", "group": "SiH₃, which leaves", "length_ang": 3.404, "bond_order": 0.09, "charge": -0.06}, {"atoms": "Si2–Si1", "group": "SiH₃", "length_ang": 2.352, "bond_order": 0.98, "charge": 0.36, "angle_from_the_leaving_atom": 81}, {"atoms": "Si2–F4", "group": "F", "length_ang": 1.655, "bond_order": 0.57, "charge": -0.61, "hydrogen_bonds_accepted": 0, "angle_from_the_leaving_atom": 165}, {"atoms": "Si2–H11", "group": "H", "length_ang": 1.476, "bond_order": 0.92, "charge": -0.16, "angle_from_the_leaving_atom": 85}, {"atoms": "Si2–H12", "group": "H", "length_ang": 1.481, "bond_order": 0.91, "charge": -0.16, "angle_from_the_leaving_atom": 61}], "other_changing_bonds": [{"atoms": "Si3–H20", "length_ang": 1.932, "bond_order": 0.45}, {"atoms": "F5–H16", "length_ang": 1.203, "bond_order": 0.35}, {"atoms": "O7–H16", "length_ang": 1.153, "bond_order": 0.48}, {"atoms": "O7–H20", "length_ang": 1.17, "bond_order": 0.46}]}, "the products' complex"], "barrier_at_25_C_kJ_per_mol": {"ωB97M-V": 114.5, "PBE0-D3(BJ)": 121.0, "r²SCAN-D4": 107.2, "LC-ωPBE-D3(BJ)": 130.1, "CCSD(T)": 131.9, "ωB97M-V in C-PCM": 116.2}}, "net_reaction": {"about": "That bond's reaction with the neutral reagent, between separate molecules in the continuum with no explicit water, each at 1 mol/L but for water, which is pure. Against eight measured equilibria, ωB97M-V's net reactions are 28 kJ/mol (109%) too favourable for the four in which HF replaces a borate's OH, and 6 (47%) off on average for the rest. Against the NBS tables (Wagman et al., J. Phys. Chem. Ref. Data 11, Suppl. 2, 1982), ωB97M-V in SMD hydrates a lone HF 14 kJ/mol (43%) too weakly, and a water 4 kJ/mol (16%) too strongly, which by itself makes the side with HF too high.", "smiles": "F + [SiH3][SiH2][SiH3] >> F[SiH2][SiH3] + [SiH4]", "free_energy_at_25_C_kJ_per_mol": {"ωB97M-V": -104.9, "PBE0-D3(BJ)": -81.4, "r²SCAN-D4": -97.3, "LC-ωPBE-D3(BJ)": -89.7, "CCSD(T)": -98.3, "ωB97M-V in C-PCM": -106.2}, "energy_without_thermal_terms_by_ωB97M-V_kJ_per_mol": -98.1}, "other_saddles_or_held_points": {"about": "These are the structures' own B3LYP-D4 energies, with no thermal terms, above the reactants' complex. None is on the paths above.", "list": [{"between": ["the products' complex", "an intermediate with the bond broken and a new group on the centre"], "is_a_saddle": true, "energy_kJ_per_mol": 91.6, "changing_bonds_ang": ["Si–H 2.00", "F–H 1.18", "O–H 1.18", "O–H 1.12"]}, {"between": ["the reactants' complex", "intermediate 2"], "is_a_saddle": true, "energy_kJ_per_mol": 106.1, "changing_bonds_ang": ["Si–Si 2.92"]}, {"between": ["intermediate 1", "an intermediate with the bond broken and a new group on the centre"], "is_a_saddle": true, "energy_kJ_per_mol": 106.7, "changing_bonds_ang": ["Si–Si 4.11", "Si–O 3.48"]}]}, "starts_in_the_search": 9126, "series": ["Si–SiH₃, with H or SiH₃ on the centre, in which what changes is the number of SiH₃ groups on the centre", "Si(SiH₃)–SiH₃, with H or OH on the centre, in which what changes is the number of OH groups on the centre", "Si(SiH₃)–SiH₃, with H or F on the centre, in which what changes is the number of F groups on the centre", "MH₂ with two M′H₃ groups, one of which leaves, in which what changes is the elements M and M′", "SiH₂(SiH₃)–SiH₃ with each etchant"], "structures_ang": {"the separate cluster": ["Si 0.111 -1.782 0.814", "Si -0.860 0.305 0.353", "Si 0.521 1.559 -1.073", "H 0.327 -2.533 -0.451", "H 1.427 -1.596 1.481", "H -0.759 -2.597 1.703", "H -2.189 0.105 -0.289", "H -1.071 1.049 1.626", "H -0.070 2.893 -1.359", "H 0.709 0.839 -2.360", "H 1.854 1.757 -0.445"], "the reactants' complex": ["Si -1.505 1.378 1.556", "Si 0.752 1.330 0.917", "Si 0.998 2.073 -1.295", "F 1.694 -2.958 0.423", "F 1.397 -1.945 -1.605", "O -0.911 -2.420 1.184", "O -1.212 -1.424 -1.456", "H -1.971 2.790 1.613", "H -2.348 0.650 0.573", "H -1.702 0.767 2.898", "H 1.528 2.227 1.819", "H 1.303 -0.043 1.054", "H 0.111 1.297 -2.201", "H 0.620 3.508 -1.391", "H 2.401 1.923 -1.765", "H 1.571 -2.462 -0.573", "H -1.159 -2.024 0.321", "H 0.032 -2.651 1.049", "H -1.358 -0.470 -1.532", "H -0.240 -1.548 -1.589"], "saddle 1": ["Si 0.794 -1.638 -1.703", "Si 1.674 0.463 -1.171", "Si 1.381 1.295 0.996", "F -0.432 1.198 -1.544", "F -3.079 2.115 1.362", "O -2.237 0.365 -0.039", "O -1.148 -1.662 1.511", "H 1.276 -2.641 -0.709", "H -0.686 -1.749 -1.764", "H 1.321 -2.079 -3.029", "H 3.117 -0.016 -0.977", "H 1.900 1.435 -2.269", "H 2.589 2.055 1.432", "H 1.251 0.149 1.945", "H 0.204 2.175 1.209", "H -2.699 1.359 0.761", "H -1.491 0.700 -0.656", "H -1.842 -0.351 0.512", "H -1.641 -1.756 2.342", "H -0.251 -1.418 1.790"], "intermediate 1": ["Si -1.748 1.037 -0.754", "Si 0.436 1.035 -1.605", "Si 1.678 -0.949 -1.487", "F -0.772 1.336 3.773", "F 1.137 1.602 0.123", "O -0.706 -2.068 1.294", "O 0.634 0.149 2.209", "H -2.665 1.834 -1.622", "H -2.278 -0.362 -0.779", "H -1.939 1.532 0.639", "H -0.111 0.596 -3.006", "H 1.050 2.292 -2.124", "H 0.771 -2.113 -1.713", "H 2.422 -1.222 -0.225", "H 2.685 -0.996 -2.590", "H 0.837 0.713 1.411", "H -1.297 -1.857 0.554", "H -0.112 -2.750 0.943", "H 0.166 -0.649 1.861", "H -0.189 0.837 3.100"], "saddle 2": ["Si 0.715 -1.609 0.138", "Si 0.536 0.374 -1.092", "Si -1.599 -0.629 -2.305", "F 2.093 1.058 -0.556", "F -2.414 0.487 0.689", "O -0.504 0.913 2.927", "O 2.064 1.662 2.090", "H -0.522 -1.863 0.926", "H 1.866 -1.663 1.086", "H 0.873 -2.751 -0.807", "H -0.222 1.540 -0.575", "H 0.952 0.389 -2.521", "H -2.961 -1.071 -1.816", "H -1.950 0.287 -3.446", "H -1.096 -1.867 -2.995", "H -2.004 0.220 -0.132", "H -1.068 0.815 2.143", "H 0.382 1.170 2.581", "H 2.156 1.455 1.134", "H 2.704 1.083 2.531"], "intermediate 2": ["Si 0.787 -1.528 0.170", "Si 0.684 0.505 -0.985", "Si -1.784 -0.704 -2.204", "F 2.202 1.190 -0.638", "F -2.341 0.346 0.642", "O -0.650 1.314 2.766", "O 2.119 1.388 2.194", "H -0.286 -1.635 1.189", "H 2.093 -1.677 0.876", "H 0.664 -2.666 -0.776", "H -0.178 1.586 -0.471", "H 0.766 0.439 -2.462", "H -3.118 -1.414 -2.099", "H -2.073 0.293 -3.300", "H -0.972 -1.738 -2.940", "H -1.949 0.039 -0.234", "H -1.146 0.970 2.001", "H 0.294 1.306 2.494", "H 2.343 1.402 1.245", "H 2.545 0.584 2.532"], "saddle 3": ["Si 0.416 1.933 0.794", "Si -1.602 0.762 1.003", "Si 1.162 -2.158 1.147", "F -1.725 0.423 2.633", "F -0.388 -0.647 -2.782", "O 1.659 -1.265 -1.807", "O -1.508 1.329 -1.445", "H 1.286 1.343 -0.253", "H 1.169 1.945 2.078", "H 0.136 3.347 0.426", "H -1.669 -0.586 0.404", "H -2.829 1.563 0.789", "H 0.965 -1.033 2.149", "H 2.207 -2.963 1.904", "H -0.065 -2.987 1.486", "H 0.620 -0.943 -2.299", "H 1.487 -1.599 -0.759", "H 2.209 -0.467 -1.729", "H -2.417 1.415 -1.770", "H -1.113 0.587 -1.970"], "the products' complex": ["Si 0.057 0.608 -1.708", "Si -0.366 -1.410 -0.576", "Si 3.025 -0.143 1.249", "F 0.850 -2.331 -1.421", "F -1.699 -0.438 0.354", "O -1.092 1.347 2.284", "O -3.937 0.477 -0.844", "H 1.175 0.538 -2.691", "H 0.384 1.703 -0.751", "H -1.154 1.054 -2.457", "H -1.461 -2.308 -1.026", "H 0.256 -1.661 0.750", "H 4.341 0.465 1.570", "H 2.830 -0.138 -0.220", "H 2.993 -1.537 1.754", "H -1.291 0.692 1.578", "H 1.952 0.649 1.897", "H -0.124 1.376 2.317", "H -3.619 0.921 -1.644", "H -3.120 0.139 -0.414"], "saddle 4": ["Si -1.824 0.740 0.360", "Si -0.580 -1.151 0.995", "Si -0.145 -1.332 -2.377", "F -1.023 -1.431 2.565", "F 1.224 2.026 0.638", "O 0.999 1.378 3.193", "O 1.929 0.531 -1.040", "H -1.896 1.679 1.511", "H -3.211 0.281 0.071", "H -1.315 1.457 -0.829", "H 0.889 -1.011 1.046", "H -0.969 -2.397 0.293", "H -1.648 -1.283 -2.228", "H -0.006 -0.958 -3.838", "H 0.093 -2.823 -2.443", "H 1.571 1.266 -0.228", "H 1.519 0.571 3.320", "H 1.099 1.592 2.232", "H 2.203 1.051 -1.814", "H 1.088 -0.187 -1.427"]}, "run_times": ["search by a learned potential (OrbMol-v2) plus a model of solvation, 3 runs (9 to 20 atoms): 46 to 1,039 s each on 16 vCPUs (AMD EPYC).", "convergence of saddles, with the descents to their ends, by B3LYP-D4 in C-PCM water, in PySCF, 7 runs (20 atoms): 163 to 657 s each on 8 vCPUs (AMD EPYC).", "relaxation of the lowest candidates by B3LYP-D4 in C-PCM water, in PySCF, 4 runs (20 atoms): 241 to 326 s each on 8 vCPUs (AMD EPYC).", "vibrations by B3LYP-D4 in C-PCM water, in PySCF, 8 runs (20 atoms): 205 to 361 s each on 16 vCPUs (AMD EPYC, Intel Xeon).", "def2-TZVPD single points in PySCF, in four functionals in SMD water, and in ωB97M-V also in C-PCM and a vacuum, 15 runs (2 to 20 atoms): 11 to 409 s each on 4 vCPUs (AMD EPYC, Intel Xeon).", "relaxation of the lowest candidates by B3LYP-D4 in C-PCM water, in PySCF, 5 runs (2 to 11 atoms): 12 to 82 s each on 4 vCPUs (AMD EPYC).", "vibrations by B3LYP-D4 in C-PCM water, in PySCF, 5 runs (2 to 11 atoms): 7 to 121 s each on 4 vCPUs (AMD EPYC).", "search by a learned potential (OrbMol-v2) plus a model of solvation, 3 runs (2 to 8 atoms): 11 to 25 s each on 4 vCPUs (AMD EPYC)."]}